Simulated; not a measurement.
{"formula": "IrP3", "space_group": "Im-3", "property": "point defect", "of": {"defect": "O on P's site"}, "method": {"name": "r²SCAN supercell at one k-point, searched from several starting structures in PBEsol, corrected for its size, and set against HSE06's band edges", "program": "VASP 6.6.1, with our DFT code for the band edges and the permittivity, and pydefect 0.10.1 for the correction", "known_error": "Twenty donors' levels were 0.15 eV from measured ones on average, but the seven deeper than 0.1 eV were 0.4 off and the worst 1.4; formation energies were 0.5 eV off for Schottky and Frenkel pairs, nearly all in halides, and a like calculation of neutral oxygen vacancies was 0.8 eV off."}, "notes": ["O₂ is taken as no richer than at 1000 K and 1 bar, and all else is at 0 K."], "caution": "Some of these results are doubtful; see the notes after them.", "values": {"host_band_gap_eV": 0.72, "stable_charges": [0, -1], "transition_levels": [{"charges": "0/-1", "above_valence_band_eV": 0.12, "below_conduction_band_eV": 0.6}], "formation_energy_with_fermi_level_at_valence_band_top_eV": {"0": 2.39, "-1": 2.51, "-2": 3.37, "-3": 4.43}, "formation_energy_with_fermi_level_in_mid_gap_eV": 2.15, "growth_for_these_energies": {"favours_the_defect": "most", "chemical_potentials_from_elements_at_0_K_eV": {"O": -2.77, "P": -0.5}, "in_equilibrium_with": ["solid IrP₂ from the Materials Project", "solid P₂O₅ from the Materials Project"]}, "unpaired_electrons": {"0": 1, "-1": 0}}, "structure": {"cell": {"a": 8.043}, "sites": [["Ir", "8c", 0.25, 0.25, 0.25], ["P", "24g", 0, 0.1392, 0.3542]], "relaxed_in": "r²SCAN", "starting_structure": "a calculated one from the Materials Project"}, "ground_state": {"method": "r²SCAN", "program": "our DFT code", "energy_above_hull_meV_per_atom": 0, "magnetic_order": "none"}, "notes_on_the_results": {"notes": ["Charges from +1 to −3 were calculated, in a supercell of 64 atoms whose images lie 11.4 Å apart. There, at one mean-value k-point, away from Γ, VASP relaxed 18 defect structures with PBEsol, and then, with r²SCAN, the best at each charge that the defect held. A relaxation stops, often at its first step in the second functional, once it is predicted to gain under 4 meV more in the first or 8 meV in the second, and that gain is counted. One that runs out of steps may have up to 50 meV left. The size correction (after Kumagai and Oba) uses a static permittivity of 15.9.", "Aligned by the mean electrostatic potential, HSE06's valence-band top lies 0.25 eV below r²SCAN's, and its conduction-band bottom 0.16 eV above r²SCAN's, whose gap is 0.31 eV with the supercell's settings. These values leave out spin–orbit coupling, which widens the ground state's gap by 0.06 eV. Unless it is said below, a deep level stays put while those edges move, so its depth changes by that edge's shift.", "At a charge of 0, with one unpaired electron and 49% of the atoms' spin on one P, it has 1 P at 1.63 Å and 2 Ir at 2.40 Å, where P had 2 P at 2.24 to 2.35 Å and 2 Ir at 2.35 Å (of which 1 P is now 3.22 Å away), and lies 0.6 Å off the site. At a charge of −1, it has 1 P at 1.63 Å and 2 Ir at 2.41 Å, where P had 2 P at 2.24 to 2.35 Å and 2 Ir at 2.35 Å (of which 1 P is now 3.07 Å away), and lies 0.7 Å off the site.", "With the Fermi level at the valence-band top, the formation energy is 3.52 eV at a charge of +1. By these runs that charge is never stable, and in a larger cell the defect may not keep it.", "At a charge of −2 and −3, where it isn't stable, the last carriers may be the band's own, which only so small a cell holds near the defect. Only the nearest neighbours are listed, so longer bonds may be left out.", "The remaining notes are on the crystal's structure and ground state.", "In r²SCAN, a gap as narrow as this crystal's is often half the real one, or less."]}, "run_times": {"this_property": ["Our DFT code, r²SCAN single point (16 atoms, 32 k-points): 8 s on 4 vCPUs (AMD EPYC).", "Our DFT code, HSE06 single point with band energies (16 atoms, 4×4×4 k-mesh, bands at 2 k-points): 63 s on 16 vCPUs (AMD EPYC).", "Our DFT code, r²SCAN single point with band energies (16 atoms, 5×5×5 k-mesh, bands at 4 k-points): 10 s on 4 vCPUs (AMD EPYC).", "Our DFT code, r²SCAN DFPT Γ-point phonons, permittivity and Born charges with their ground state (16 atoms, 6×6×6 k-mesh, further k-points of its own for the field's response): 79 s on 16 vCPUs (AMD EPYC).", "pydefect, finite-size charge corrections, 19 runs: 2 to 3 s each on 4 vCPUs (AMD EPYC), summing to 42 s.", "Its runs, timed or not, include those on the perfect crystal, and any on an element, but not those behind its hull of competing phases."]}}